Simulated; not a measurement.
{"material": "amorphous Al₆₁Si₁₆P₁₂B₁₁ oxide", "family": "silicate glasses and oxynitrides", "design": {"base": "Al", "second": "B", "second_percent": 11, "third": "Si", "third_percent": 16, "fourth": "P", "fourth_percent": 12, "nitrogen": 0}, "nominal_atomic_percent": {"Al": 22.59, "B": 4.07, "O": 62.96, "P": 4.44, "Si": 5.93}, "method": "One cell of this glass, which learned potentials quenched from the melt and DFT then relaxed. One cell's values scatter about the glass's. Springs kept the hot anions from pairing. So fast a quench leaves more disorder than a real glass has, and the composition may really crystallise or unmix. VASP then calculated the cells in r²SCAN+rVV10 at one k-point, without spin. A cell counts as relaxed if no force is over 0.15 eV/Å. A learned potential proposes how the ions follow a strain or a field, and directions in which it slides are pinned. That can leave one cell's modulus a fifth too high. The moduli are Voigt's averages, an upper bound. Neighbours are counted within 1.32 times the cation's usual distance to its three nearest anions, and their means are over the cations. The mean bond length averages each kind of bond's median. The formation energy is from the elements' crystals and molecules, whose runs had their own cutoff and k-meshes, with no correction. The electrons' responses are plain r²SCAN's. The spectrum is of independent electrons on a finer mesh, with the empty bands raised by HSE06's shift. Tauc's line is fitted where α is 30,000 to 200,000 per cm, and no gap is given where it ends well below the cells' lowest transitions. The index is at 633 nm, from ε∞ in a finite field, with that spectrum's dispersion.", "check_against_measurements": {"summary": "Against measurements on dense films and bulk glasses of oxides and oxynitrides, this method's mean error, and its root-mean-square error in a change, were: density 1% low and 5% (45 cases); Young's modulus 18% low and 21% (29 cases); index 1% high and 3% (34 cases); dielectric constant κ 3% low and 37% (76 cases); Tauc gap 13% low and 23% (31 cases, and 1 with no value). Over amorphous materials of all sorts, they were 1% high and 2% for 50 bond lengths, and 1% high and 13% for 53 coordination numbers. No formation energy or thermal conductivity was compared.", "properties": {"density": {"bar": "met", "least_change_taken_as_resolved": "12%"}, "Young's modulus": {"bar": "missed, with an error in a change of 21% (23% among films), against a bar of 11% and 64% for predicting no change", "least_change_taken_as_resolved": "26%"}, "refractive index": {"bar": "missed, with an error in a change of 4.1% among films, against a bar of 3.5% and 19% for predicting no change", "least_change_taken_as_resolved": "7%"}, "dielectric constant κ": {"bar": "missed, with an error in a change of 37% (45% among films), against a bar of 15% and 90% for predicting no change", "least_change_taken_as_resolved": "45%"}, "Tauc gap": {"bar": "missed, with an error in a change of 23%, against a bar of 9% and 39% for predicting no change", "least_change_taken_as_resolved": "26%"}, "mean bond length": {"bar": "missed, with an error in a change of 2.7% among films, against a bar of 2% and 22% for predicting no change", "least_change_taken_as_resolved": "4%"}, "mean coordination number": {"bar": "missed, with an error in a change of 13% (15% among films), against a bar of 10% and 69% for predicting no change", "least_change_taken_as_resolved": "17%"}}}, "atoms_in_the_cell": {"Al": 22, "B": 4, "O": 61, "P": 4, "Si": 6}, "density_g_per_cm3": 2.81, "youngs_modulus_gpa": 99.513, "mean_coordination": 4.278, "mean_bond_length_angstrom": 1.715, "formation_energy_ev_per_atom": -2.976, "static_dielectric_constant": 6.372, "refractive_index": 1.597, "tauc_gap_ev": 6.412, "bulk_modulus_gpa": 56.238, "shear_modulus_gpa": 41.289, "electronic_dielectric_constant": 2.517, "hse06_gap_between_levels_at_gamma_ev": 6.209, "failures": [], "structure_from_the_learned_potential": {"cubic_cell_side_angstrom": 10.44, "positions_angstrom": {"Al": [[4.388, 9.455, 2.206], [1.844, 9.576, 7.413], [10.156, 6.071, 6.872], [4.461, 5.432, 7.005], [4.461, 5.118, 4.44], [2.422, 7.388, 1.411], [9.611, 10.216, 6.976], [9.869, 2.981, 7.96], [3.926, 4.043, 9.441], [9.814, 4.274, 1.787], [6.855, 10.225, 8.989], [9.412, 9.204, 9.551], [2.453, 6.553, 8.545], [5.405, 2.704, 5.249], [9.023, 1.791, 5.277], [3.057, 7.886, 5.734], [0.782, 2.323, 2.789], [0.083, 4.128, 5.016], [7.507, 4.651, 5.759], [8.067, 2.375, 2.369], [7.864, 10.123, 4.031], [7.139, 5.4, 3.166]], "B": [[7.307, 9.507, 1.352], [5.531, 7.33, 1.491], [1.367, 1.015, 5.24], [7.249, 6.152, 7.554]], "O": [[4.46, 0.677, 1.557], [5.119, 1.081, 5.797], [9.754, 7.759, 3.718], [8.809, 3.589, 5.124], [8.033, 6.047, 4.593], [2.306, 9.238, 1.471], [1.284, 6.626, 2.459], [8.078, 9.972, 2.328], [0.582, 6.091, 8.424], [8.078, 4.241, 2.264], [4.668, 3.172, 1.266], [7.722, 9.698, 0.046], [1.881, 0.928, 0.295], [0.151, 4.159, 6.832], [6.733, 3.056, 6.654], [4.356, 9.714, 3.909], [0.45, 1.994, 4.692], [3.196, 2.492, 9.448], [8.175, 3.286, 8.7], [6.661, 1.831, 1.491], [2.161, 2.959, 1.941], [6.195, 4.407, 4.365], [6.239, 5.622, 6.769], [5.49, 9.176, 8.989], [6.417, 1.462, 8.651], [5.687, 6.948, 0.154], [8.999, 10.413, 5.311], [3.126, 4.917, 8.107], [1.782, 7.059, 10.212], [0.313, 4.076, 3.274], [7.045, 7.101, 8.453], [4.379, 6.883, 8.319], [9.404, 7.65, 6.299], [4.108, 7.697, 1.812], [9.392, 1.618, 7.013], [10.296, 5.145, 0.401], [7.816, 1.562, 3.93], [0.951, 0.084, 6.125], [3.275, 4.939, 0.381], [9.714, 2.443, 1.735], [3.585, 4.924, 3.019], [8.318, 9.81, 8.157], [0.962, 0.546, 2.549], [7.357, 8.56, 4.634], [5.638, 3.824, 8.798], [6.061, 8.893, 1.638], [10.429, 9.787, 0.527], [6.094, 6.507, 2.461], [2.479, 0.47, 8.376], [2.651, 1.149, 4.841], [1.897, 8.067, 4.493], [0.541, 5.89, 5.13], [9.474, 7.526, 10.021], [2.146, 7.766, 7.28], [4.258, 3.972, 5.805], [5.087, 2.198, 3.485], [8.42, 5.508, 7.2], [3.446, 9.526, 6.288], [0.252, 9.487, 8.252], [0.718, 2.284, 8.993], [4.051, 6.463, 5.531]], "P": [[1.199, 10.303, 1.225], [2.028, 1.562, 9.308], [5.215, 1.921, 1.997], [6.758, 2.885, 8.247]], "Si": [[3.294, 4.04, 1.728], [8.606, 7.594, 4.88], [0.178, 6.45, 9.978], [0.783, 7.08, 3.925], [5.616, 7.59, 9.124], [3.96, 0.174, 5.177]]}}, "structure_relaxed_by_dft": {"cubic_cell_side_angstrom": 10.404, "positions_angstrom": {"Al": [[4.335, 9.424, 2.175], [1.841, 9.539, 7.394], [10.125, 6.057, 6.836], [4.443, 5.402, 6.975], [4.459, 5.099, 4.421], [2.421, 7.341, 1.393], [9.578, 10.168, 6.957], [9.852, 2.979, 7.938], [3.927, 4.041, 9.413], [9.778, 4.231, 1.767], [6.823, 10.192, 8.957], [9.372, 9.172, 9.535], [2.44, 6.522, 8.508], [5.413, 2.688, 5.21], [8.983, 1.784, 5.272], [3.05, 7.861, 5.699], [0.788, 2.304, 2.788], [0.084, 4.115, 4.992], [7.488, 4.63, 5.743], [8.028, 2.34, 2.367], [7.788, 10.098, 4.046], [7.125, 5.37, 3.153]], "B": [[7.273, 9.484, 1.359], [5.512, 7.301, 1.496], [1.36, 1.004, 5.229], [7.228, 6.147, 7.525]], "O": [[4.42, 0.684, 1.53], [5.142, 1.066, 5.769], [9.703, 7.749, 3.69], [8.782, 3.575, 5.099], [8.012, 6.023, 4.576], [2.322, 9.198, 1.454], [1.26, 6.601, 2.43], [8.03, 9.96, 2.346], [0.577, 6.069, 8.388], [8.049, 4.206, 2.247], [4.657, 3.186, 1.252], [7.696, 9.674, 0.054], [1.866, 0.905, 0.273], [0.162, 4.149, 6.798], [6.727, 3.047, 6.637], [4.333, 9.685, 3.881], [0.44, 1.975, 4.673], [3.213, 2.482, 9.439], [8.163, 3.288, 8.68], [6.626, 1.817, 1.477], [2.163, 2.928, 1.929], [6.185, 4.373, 4.345], [6.218, 5.607, 6.741], [5.447, 9.157, 8.975], [6.413, 1.469, 8.632], [5.673, 6.915, 0.157], [8.954, 10.372, 5.297], [3.11, 4.887, 8.071], [1.772, 7.044, 10.164], [0.317, 4.059, 3.253], [7.02, 7.102, 8.419], [4.356, 6.851, 8.294], [9.371, 7.639, 6.277], [4.09, 7.653, 1.809], [9.37, 1.611, 7.002], [10.277, 5.094, 0.384], [7.741, 1.568, 3.946], [0.941, 0.057, 6.099], [3.25, 4.946, 0.378], [9.679, 2.4, 1.737], [3.555, 4.916, 3.018], [8.282, 9.767, 8.129], [0.988, 0.534, 2.548], [7.293, 8.53, 4.634], [5.634, 3.825, 8.776], [6.026, 8.869, 1.637], [10.391, 9.729, 0.558], [6.078, 6.482, 2.467], [2.483, 0.488, 8.322], [2.651, 1.159, 4.849], [1.891, 8.055, 4.459], [0.535, 5.883, 5.099], [9.424, 7.489, 10.004], [2.132, 7.734, 7.242], [4.264, 3.951, 5.785], [5.048, 2.19, 3.459], [8.399, 5.497, 7.172], [3.442, 9.491, 6.27], [0.258, 9.459, 8.25], [0.744, 2.3, 8.962], [4.039, 6.441, 5.505]], "P": [[1.206, 10.258, 1.222], [2.043, 1.566, 9.271], [5.181, 1.919, 1.973], [6.749, 2.886, 8.226]], "Si": [[3.271, 4.037, 1.721], [8.561, 7.579, 4.863], [0.172, 6.421, 9.943], [0.77, 7.07, 3.895], [5.588, 7.568, 9.097], [3.962, 0.175, 5.161]]}}, "run_times": ["melt and quench on the learned potential PET-MAD-S 1.6 (with VASP's single points, to correct its pressure), 6 runs (97 to 103 atoms): 5,114 to 8,011 s each on 4 vCPUs (AMD EPYC).", "r²SCAN+rVV10 relaxation in VASP, 6 runs (97 to 103 atoms): 215 to 343 s each on 16 vCPUs (AMD EPYC, Intel Xeon).", "r²SCAN response to a field in VASP, 4 runs (97 to 103 atoms): 477 to 992 s each on 16 vCPUs (AMD EPYC, Intel Xeon).", "r²SCAN+rVV10 force constants in VASP, 4 runs (97 to 103 atoms): 391 to 649 s each on 16 vCPUs (AMD EPYC, Intel Xeon).", "r²SCAN+rVV10 elastic constants in VASP, 6 runs (97 to 103 atoms): 513 to 991 s each on 16 vCPUs (AMD EPYC, Intel Xeon).", "HSE06 levels in VASP, 4 runs (97 to 103 atoms): 84 to 226 s each on 16 vCPUs (AMD EPYC, Intel Xeon).", "r²SCAN optical spectrum in VASP, 4 runs (97 to 103 atoms): 383 to 604 s each on 16 vCPUs (AMD EPYC, Intel Xeon)."]}